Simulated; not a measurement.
{"formula": "CoInZrS3", "space_group": "Cmcm", "property": "altermagnetism and spin splitting", "method": {"name": "r²SCAN", "program": "dft", "known_error": "Its classing of a given order agreed with a second analysis for all 137 antiferromagnets in our tests, so it is as sure as the calculated order and structure."}, "notes": ["In the calculated order, spins are opposed in all of the Co–Co pairs at 3.66 Å and in none at 5.07 Å. The real crystal's pattern can be another.", "The remaining notes are on the crystal's structure and ground state.", "r²SCAN's large moments can open a gap in a chalcogenide or pnictide of Fe, Co or Ni that is really a metal, as FeSe is, though a real gap may also be over twice as wide.", "r²SCAN can choose the wrong magnetic order, or give one to a crystal that really has none.", "r²SCAN puts the magnetic metals Cr, Fe and Co too low in energy beside many of their compounds, so this crystal's energy above the hull may be too high."], "structure": {"cell": {"a": 3.66, "b": 14.034, "c": 9.805}, "sites": [["Co", "4c", 0, 0.4535, 0.25], ["In", "4c", 0, 0.7319, 0.25], ["Zr", "4a", 0, 0, 0], ["S", "4c", 0, 0.0576, 0.25], ["S", "8f", 0, 0.3741, 0.0498]], "relaxed_in": "r²SCAN", "starting_structure": "a calculated one from the Open Quantum Materials Database"}, "values": {"is_altermagnet": false, "largest_spin_moment_within_a_sphere_μB": 1.74}, "ground_state": {"method": "r²SCAN", "program": "dft", "energy_above_hull_meV_per_atom": 50, "magnetic_order": "antiferromagnetic"}, "notes_on_the_results": {"notes": ["It isn't an altermagnet, since a translation takes one spin's atoms to the other's, which makes the two spins' bands the same at every k-point. None of the orders that were searched is one."]}}